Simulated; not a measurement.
{"material": "amorphous Ge₁₈Sn₁₃Sb₆Se₆₃", "nominal_atomic_percent": {"Ge": 18.0, "Sb": 6.0, "Se": 63.0, "Sn": 13.0}, "how_its_cells_were_made": "A learned potential (a NEP) cooled 6 melts of about 100 atoms (starting temperature 1200 K) at 0.7 K/ps, under 0.3 GPa, and another, PET-MAD, annealed them. VASP, in r²SCAN+rVV10 without spin, then relaxed each glass's atoms and volume at 0 K. The melts were cooled under a load, which was chosen to bring six trial glasses near their measured densities. So fast a quench leaves more disorder than a real glass has, and the composition may really crystallise or unmix.", "cell": "Number 5 of 6. One cell's values scatter about the glass's.", "atoms_in_the_cell": {"Ge": 18, "Sb": 6, "Se": 63, "Sn": 13}, "structure": {"method": "A learned potential's quench, last relaxed in r²SCAN+rVV10 by our DFT code.", "cubic_cell_side_angstrom": 14.46, "positions_angstrom": {"Ge": [[0.42, 9.5, 5.07], [10.19, 13.21, 2.77], [0.49, 0.5, 6.24], [4.22, 14.3, 0.94], [11.89, 13.06, 13.68], [6.68, 8.55, 0.03], [2.19, 9.12, 1.71], [12.77, 0.8, 4.26], [9.51, 7.71, 1.05], [1.32, 7.56, 13.6], [11.03, 4.99, 9.22], [13.29, 10.68, 10.73], [7.03, 0.2, 7.86], [7.16, 1.75, 14.14], [7.49, 5.0, 9.39], [4.66, 5.75, 8.24], [8.94, 12.6, 6.54], [3.66, 4.53, 5.08]], "Sb": [[5.47, 3.81, 1.94], [4.7, 9.22, 12.01], [0.47, 1.52, 13.49], [10.85, 4.14, 2.8], [14.23, 4.89, 11.84], [14.08, 0.3, 10.08]], "Se": [[3.43, 7.81, 8.24], [14.0, 3.89, 14.23], [1.6, 4.46, 3.87], [9.9, 11.59, 4.55], [2.99, 4.31, 7.36], [9.58, 8.12, 6.67], [13.42, 2.3, 5.98], [5.01, 13.84, 3.12], [5.48, 1.86, 7.73], [5.98, 9.6, 6.11], [2.34, 13.0, 0.64], [2.53, 0.61, 5.01], [9.38, 11.25, 8.37], [10.46, 0.89, 3.8], [10.81, 5.75, 0.7], [11.69, 3.36, 10.78], [11.39, 9.21, 10.55], [12.88, 12.41, 9.19], [12.62, 9.61, 5.59], [13.45, 11.31, 13.13], [9.82, 12.25, 12.91], [0.25, 10.18, 2.7], [12.9, 6.17, 8.34], [6.27, 3.78, 13.48], [3.35, 2.19, 0.98], [7.04, 13.84, 10.07], [10.02, 3.89, 7.36], [4.95, 6.42, 4.61], [8.73, 7.99, 13.28], [2.24, 6.11, 12.05], [5.74, 14.31, 13.62], [6.59, 12.93, 6.22], [0.78, 9.48, 10.42], [2.14, 10.7, 6.21], [8.14, 2.83, 10.09], [9.23, 1.26, 13.24], [12.37, 5.52, 4.4], [13.55, 13.24, 5.28], [7.3, 2.03, 2.05], [13.89, 1.42, 2.23], [6.82, 8.75, 10.44], [5.31, 5.19, 10.45], [13.43, 7.52, 13.44], [12.23, 12.73, 1.61], [1.81, 6.81, 1.39], [1.57, 0.44, 8.28], [1.25, 7.34, 5.15], [9.43, 0.39, 7.22], [7.48, 8.01, 2.23], [4.08, 9.77, 2.94], [5.1, 2.83, 4.38], [1.15, 2.64, 11.24], [4.33, 11.55, 9.78], [8.67, 4.92, 3.93], [11.04, 9.47, 1.52], [12.41, 0.76, 12.85], [6.77, 5.57, 7.19], [9.3, 6.42, 10.13], [8.28, 13.19, 1.49], [6.04, 10.69, 13.77], [1.34, 13.53, 11.49], [5.04, 7.13, 13.68], [2.09, 9.82, 13.89]], "Sn": [[6.93, 11.81, 3.32], [5.57, 1.87, 10.47], [2.57, 12.36, 3.35], [3.62, 8.52, 5.46], [5.36, 9.61, 8.55], [9.34, 3.87, 12.4], [13.16, 7.46, 1.71], [1.76, 2.09, 3.09], [11.85, 8.54, 7.91], [10.21, 5.86, 5.76], [11.0, 9.85, 13.22], [9.86, 13.54, 9.89], [1.68, 11.8, 9.19]]}}, "density": {"method": "The volume that VASP's r²SCAN+rVV10 gave after the learned potential's quench.", "known_error": "It was about 4% under the measured density in 32 chalcogenide glasses and films.", "g_per_cm3": 4.7}, "thermal_conductivity": {"method": "Calculated by the harmonic theory of Allen and Feldman, in r²SCAN+rVV10 without spin, by our plane-wave PAW DFT code. That relaxed the cell's atoms again at its volume, to 0.003 eV/Å, and found its force constants by perturbation theory, at 300 eV and Γ. They were interpolated to 4×4×4 wavevectors, with the long-ranged forces of the Born charges. A mode's diffusivity sums its couplings to the others by the heat flux, and we gave that sum's delta function a Gaussian's standard deviation of 0.38 meV, which is four spacings of the lower half of the modes. The modes have Bose–Einstein statistics, and the structure is frozen at every temperature. Anharmonicity, the long free paths of sound waves, any electrons' heat and a film's interfaces are left out.", "known_error": "It usually reads low, and it failed its check on changes. For about 35 chalcogenide glasses and films at room temperature, it gave a median of about 0.75 of the measured value, and 0.6 to 1.15 for eight in ten. Most bulk selenides read about 0.7, as did Ge₂Sb₂Te₅, the best-measured film, while one laboratory's films and two Te-rich glasses mostly read high. It followed the changes among bulk Ge–Ga–Se glasses, but among like tellurides it did worse than assuming none. Other temperatures are unchecked, and many such glasses soften or crystallise below 600 K.", "cautions": ["Some of these results are doubtful; see the notes after them."], "at_300_k_w_per_m_k": 0.158, "along_x_y_and_z_at_300_k_w_per_m_k": [0.142, 0.149, 0.184], "by_temperature_w_per_m_k": {"100 K": 0.143, "150 K": 0.152, "200 K": 0.156, "250 K": 0.157, "300 K": 0.158, "400 K": 0.159, "500 K": 0.16, "600 K": 0.16}, "notes_on_the_results": {"cautions": ["In this cell, some interpolated modes away from Γ are imaginary, and are left out."]}}, "dielectric_response": {"method": "Perturbation theory in r²SCAN+rVV10 by our DFT code, on one shifted k-point, with the ions' part from the harmonic modes at Γ. One soft mode can dominate that part in a cell.", "known_error": "These weren't checked against measurements, and defect levels in a quenched cell's gap can inflate them. In 99 chalcogenide cells the electronic constant was a median 6% above that of a method in VASP, and the static one 9%. In this cell, the program warned that the k-points may be too few for this response.", "electronic_dielectric_constant": 8.44, "static_dielectric_constant": 24.3, "mean_born_charges_e": {"Ge": 2.51, "Sb": 3.17, "Se": -1.65, "Sn": 3.04}}, "run_times": ["r²SCAN+rVV10 relaxation, perturbation theory with a field and Allen–Feldman sums in our DFT code (100 atoms): 1,719 s on 16 vCPUs (AMD EPYC)."]}